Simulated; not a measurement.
{"material": "amorphous SiO₂/largely crystalline HfO₂ with an oxide layer of 75% Ac and 25% Ga", "family": "dipole layers between amorphous silica and largely crystalline hafnia", "design": {"dopant": "Ac", "codopant": "Ga", "share": 25}, "added_cations_1e14_per_cm2": {"Ac": 5.44, "Ga": 1.81}, "method": "Learned potentials made this structure. NEP89 quenched the two films, and PET-MAD relaxed them, and then, with every mass set to 25 u, melted the middle of the stack at 5000 K, held it at 3200 K for 4.5 ps, cooled it to 1400 K in 9 ps and then to 100 K, and relaxed it. r²SCAN at 500 eV (PAW, Γ point, dipole correction) then relaxed it for up to 12 steps, towards 0.12 eV/Å. Atoms tagged 0 stayed where the potentials put them, and those tagged 2 moved as one body. The undoped stacks' and crystalline oxides' values were calculated beforehand in the DFT code, with the same PAW files. A threshold shift is the vacuum step of a blank, which is the same stack with a layer of HfO₂, less this stack's.", "check_against_measurements": "This method missed its check: for six elements, differences between mean shifts were 0.32 V off, where 0.25 was allowed and predicting no change gives 0.44. That supports a large change's direction, and not its size. The other quantities are unchecked. No measured shift was compared for Ac. No measured shift was compared for Ga.", "limits": "There is no silicon channel, gate metal or fixed charge, and the layer was put at the interface by hand. The potentials have no explicit long-range electrostatics. PET-MAD's energies favour large dipoles more than r²SCAN's do, so it probably exaggerates differences between layers. The slab's free faces can set its gap. The melt's height is fixed by an assumed volume for each oxide, which the added thickness mostly repeats.", "note": "This is one small glass. Its step scatters from glass to glass by 0.6 to 1.2 V, depending on the layer, so only the mean of many is a prediction. A state's shares are as the DFT code divides it among the atoms, and another division would give other shares.", "zero_of_the_shifts": "The blank only adds HfO₂ to HfO₂, which should shift nothing, yet its vacuum step lies 0.26 ± 0.05 V from that of the stack with no layer, for an unknown cause. So the zero of these shifts is unsure by about that much, and those from the blank were mostly more negative than the measured ones.", "threshold_shift_of_all_cells_V": {"mean": -0.491, "standard_error": 0.072, "cells": 126, "mean_from_the_stack_with_no_layer": -0.238}, "r2SCAN": {"vacuum_step_hafnia_less_silica_eV": -1.423, "slab_gap_eV": 3.944, "highest_filled_state_shares": {"O": 0.94, "Si": 0.03, "Hf": 0.02, "Ac": 0.01, "Ga": 0.0}, "lowest_empty_state_shares": {"O": 0.4, "Si": 0.0, "Hf": 0.59, "Ac": 0.01, "Ga": 0.0}, "threshold_shift_V": 0.425, "largest_force_left_eV_per_angstrom": 0.111, "dopants": {"Ac": {"effective_coordination_number": 6.04, "oxygen_bond_angstrom": 2.557, "share_of_its_oxygens_on_Si": 0.54, "share_of_its_oxygens_on_Hf": 0.57}, "Ga": {"effective_coordination_number": 3.48, "oxygen_bond_angstrom": 1.795, "share_of_its_oxygens_on_Si": 1.0, "share_of_its_oxygens_on_Hf": 0.0}}, "Si_O_Si_bridges": 37, "oxygens_on_one_Si": 22, "O_O_bonds": 0}, "structure_from_the_learned_potentials": {"cell_angstrom": [10.5, 10.5, 30.0], "elements": "O O Si Si Si Si O Si O O O Si O O O O O O O O Si Si Si Si O O O O O O O Si O O O O O O Si O Si O O O Si Si Si Si O O Si Si Si O O O Si O O O O O O Si Si Si O O O O O O Hf O O O Hf O Hf O O Hf Hf O Hf O O O O Hf O Hf Hf O O O O O O O O O O O O O O O O Hf O O Hf Hf O Hf O O O O Hf Hf Hf O Hf Hf Hf Hf O O O O O O Hf O O O O Hf Hf O O Hf O Ac O O O O O O O Ga Ac O Ga O Ac Ac O O Ac Ac", "tags": "01000011111001110101001001000010001001101101101111101111101100010011000011211122222122212221112211222121211111121222211212121221121122211211212111111111111111111111", "positions_angstrom": [[1.488, 1.186, 7.142], [3.601, 1.258, 10.376], [5.208, 3.607, 6.486], [2.001, 6.512, 8.707], [0.108, 1.765, 7.837], [2.524, 10.424, 6.916], [1.932, 3.685, 13.737], [9.777, 1.353, 10.786], [3.93, 3.245, 12.082], [5.555, 8.928, 12.957], [2.654, 6.766, 18.749], [10.142, 4.735, 8.137], [2.964, 9.984, 8.435], [9.348, 7.688, 9.95], [4.787, 9.543, 10.334], [9.337, 10.27, 10.698], [0.076, 7.246, 5.343], [8.763, 5.974, 12.213], [6.92, 10.474, 6.355], [2.326, 3.331, 17.175], [5.449, 0.636, 6.689], [6.545, 5.991, 6.628], [7.068, 2.923, 11.401], [3.738, 6.014, 6.351], [5.057, 3.62, 8.103], [6.673, 4.12, 10.317], [7.717, 6.801, 5.872], [5.443, 2.107, 6.01], [2.614, 6.814, 5.519], [1.752, 9.341, 5.985], [2.471, 6.977, 10.194], [5.653, 4.68, 9.166], [9.348, 0.839, 7.328], [1.266, 7.563, 7.711], [7.219, 8.718, 11.022], [9.539, 5.99, 7.316], [3.376, 6.123, 7.936], [5.01, 7.174, 11.202], [2.88, 7.552, 17.278], [9.103, 8.836, 6.458], [5.627, 8.664, 11.383], [2.279, 9.053, 17.65], [10.342, 3.314, 7.356], [4.226, 4.638, 14.404], [9.322, 5.614, 13.67], [9.23, 7.217, 6.272], [4.412, 1.745, 11.718], [9.874, 0.197, 15.155], [4.335, 5.063, 10.035], [9.2, 4.604, 9.45], [3.283, 4.276, 13.13], [4.172, 0.146, 9.314], [3.749, 6.242, 10.927], [8.449, 2.263, 10.869], [0.123, 6.48, 14.105], [9.648, 4.01, 13.888], [4.306, 0.412, 14.651], [7.96, 9.428, 8.552], [5.616, 10.246, 15.352], [0.144, 1.697, 9.446], [6.523, 4.466, 6.06], [3.907, 4.44, 5.924], [3.986, 0.092, 6.169], [8.481, 9.056, 10.037], [1.427, 7.761, 6.094], [8.323, 10.082, 7.126], [7.099, 3.33, 12.952], [3.089, 5.73, 12.346], [5.176, 6.732, 6.161], [1.083, 5.178, 8.747], [6.45, 5.825, 8.279], [5.37, 0.556, 8.308], [7.612, 1.557, 20.393], [4.275, 0.855, 13.073], [7.492, 4.306, 22.835], [10.303, 7.914, 19.024], [5.805, 4.756, 18.678], [7.745, 5.783, 18.695], [7.493, 8.087, 24.214], [0.498, 6.84, 22.632], [3.993, 4.311, 22.844], [5.743, 5.422, 23.118], [3.991, 8.089, 24.22], [1.816, 6.962, 16.192], [5.743, 0.178, 23.126], [0.493, 4.31, 22.844], [9.242, 1.541, 24.606], [7.744, 0.556, 18.674], [2.242, 1.546, 24.614], [3.992, 2.842, 24.238], [5.743, 1.543, 24.604], [0.616, 6.691, 20.409], [7.381, 6.844, 20.426], [1.932, 2.764, 19.951], [2.243, 9.238, 24.651], [2.243, 3.99, 24.657], [2.005, 8.093, 20.908], [9.483, 2.769, 20.266], [9.239, 3.986, 24.656], [0.496, 9.564, 22.834], [3.985, 1.592, 22.651], [7.666, 8.62, 19.742], [2.241, 6.795, 24.597], [5.541, 6.842, 19.065], [7.491, 1.588, 22.649], [7.153, 3.364, 19.503], [2.354, 5.502, 20.888], [5.699, 5.697, 21.049], [6.002, 3.754, 16.842], [4.096, 3.743, 16.14], [0.303, 1.54, 14.909], [3.981, 6.84, 22.634], [9.17, 9.599, 18.492], [0.495, 8.088, 24.219], [5.745, 9.234, 24.646], [2.243, 0.184, 23.132], [7.493, 9.561, 22.828], [8.174, 8.564, 16.988], [10.029, 0.011, 16.777], [3.991, 9.565, 22.834], [2.37, 9.531, 19.614], [0.493, 2.841, 24.238], [3.91, 1.789, 20.443], [9.244, 6.791, 24.586], [0.46, 1.494, 20.593], [9.243, 5.422, 23.118], [2.242, 5.428, 23.123], [3.966, 6.956, 20.506], [5.726, 0.91, 20.833], [5.746, 3.988, 24.657], [9.153, 4.086, 17.096], [0.6, 0.15, 19.1], [5.741, 6.794, 24.584], [0.494, 1.593, 22.651], [7.493, 2.839, 24.234], [4.265, 8.855, 20.01], [9.221, 0.34, 21.001], [9.242, 9.231, 24.644], [0.471, 5.162, 18.924], [9.051, 4.274, 19.036], [9.244, 0.178, 23.127], [2.31, 0.481, 21.075], [7.491, 6.834, 22.63], [2.467, 4.439, 18.886], [8.22, 6.027, 14.821], [5.744, 9.262, 18.079], [4.037, 5.081, 17.653], [9.213, 5.818, 20.87], [3.64, 0.654, 18.818], [4.351, 3.607, 19.666], [10.389, 9.317, 14.476], [2.945, 10.046, 14.908], [8.355, 0.551, 14.719], [0.436, 2.724, 13.464], [7.74, 3.044, 15.185], [4.344, 7.815, 16.715], [8.961, 6.028, 10.462], [0.212, 1.639, 12.06], [1.93, 0.938, 16.831], [7.328, 8.837, 14.448], [4.051, 1.798, 15.552], [5.947, 1.748, 11.229], [1.894, 8.025, 14.047], [9.81, 6.529, 16.684]]}, "structure_after_r2SCAN": {"cell_angstrom": [10.5, 10.5, 30.0], "elements": "O O Si Si Si Si O Si O O O Si O O O O O O O O Si Si Si Si O O O O O O O Si O O O O O O Si O Si O O O Si Si Si Si O O Si Si Si O O O Si O O O O O O Si Si Si O O O O O O Hf O O O Hf O Hf O O Hf Hf O Hf O O O O Hf O Hf Hf O O O O O O O O O O O O O O O O Hf O O Hf Hf O Hf O O O O Hf Hf Hf O Hf Hf Hf Hf O O O O O O Hf O O O O Hf Hf O O Hf O Ac O O O O O O O Ga Ac O Ga O Ac Ac O O Ac Ac", "tags": "01000011111001110101001001000010001001101101101111101111101100010011000011211122222122212221112211222121211111121222211212121221121122211211212111111111111111111111", "positions_angstrom": [[1.488, 1.186, 7.142], [3.573, 1.25, 10.352], [5.208, 3.607, 6.486], [2.001, 6.512, 8.707], [0.108, 1.765, 7.837], [2.524, 10.424, 6.916], [1.949, 3.689, 13.677], [9.787, 1.328, 10.764], [3.917, 3.275, 11.992], [5.369, 8.853, 12.898], [2.629, 6.849, 18.544], [10.142, 4.735, 8.137], [2.964, 9.984, 8.435], [9.294, 7.667, 9.921], [4.77, 9.515, 10.291], [9.363, 10.243, 10.677], [0.076, 7.246, 5.343], [8.559, 6.036, 12.147], [6.92, 10.474, 6.355], [2.251, 3.458, 16.985], [5.449, 0.636, 6.689], [6.545, 5.991, 6.628], [7.069, 2.909, 11.343], [3.738, 6.014, 6.351], [5.057, 3.62, 8.103], [6.71, 4.14, 10.276], [7.717, 6.801, 5.872], [5.443, 2.107, 6.01], [2.614, 6.814, 5.519], [1.752, 9.341, 5.985], [2.492, 7.008, 10.17], [5.653, 4.68, 9.166], [9.348, 0.839, 7.328], [1.266, 7.563, 7.711], [7.202, 8.773, 11.049], [9.539, 5.99, 7.316], [3.376, 6.123, 7.936], [5.082, 7.124, 11.054], [2.882, 7.645, 17.064], [9.103, 8.836, 6.458], [5.596, 8.639, 11.343], [2.385, 9.17, 17.498], [10.342, 3.314, 7.356], [4.262, 4.676, 14.28], [9.261, 5.624, 13.539], [9.23, 7.217, 6.272], [4.418, 1.783, 11.653], [9.772, 0.204, 14.991], [4.312, 5.022, 10.007], [9.2, 4.592, 9.438], [3.284, 4.301, 13.05], [4.172, 0.146, 9.314], [3.768, 6.237, 10.877], [8.454, 2.231, 10.839], [0.074, 6.495, 13.908], [9.623, 4.024, 13.642], [4.248, 0.456, 14.575], [7.96, 9.428, 8.552], [5.542, 10.287, 15.284], [0.153, 1.686, 9.432], [6.523, 4.466, 6.06], [3.907, 4.44, 5.924], [3.986, 0.092, 6.169], [8.466, 9.052, 10.039], [1.427, 7.761, 6.094], [8.323, 10.082, 7.126], [7.037, 3.329, 12.87], [3.078, 5.757, 12.28], [5.176, 6.732, 6.161], [1.083, 5.178, 8.747], [6.45, 5.825, 8.279], [5.37, 0.556, 8.308], [7.558, 1.652, 20.194], [4.329, 0.904, 13.003], [7.428, 4.453, 22.648], [10.264, 8.01, 18.825], [5.766, 4.836, 18.481], [7.707, 5.858, 18.509], [7.428, 8.234, 24.027], [0.433, 6.988, 22.446], [3.928, 4.459, 22.658], [5.679, 5.57, 22.932], [3.926, 8.237, 24.033], [1.769, 7.108, 16.004], [5.678, 0.326, 22.94], [0.428, 4.458, 22.658], [9.178, 1.688, 24.42], [7.708, 0.662, 18.485], [2.177, 1.693, 24.427], [3.928, 2.989, 24.051], [5.678, 1.69, 24.418], [0.553, 6.803, 20.212], [7.314, 6.946, 20.212], [1.86, 2.861, 19.742], [2.178, 9.386, 24.464], [2.178, 4.138, 24.471], [1.943, 8.201, 20.707], [9.422, 2.856, 20.111], [9.174, 4.134, 24.469], [0.431, 9.712, 22.648], [3.92, 1.74, 22.464], [7.606, 8.722, 19.568], [2.177, 6.943, 24.411], [5.509, 6.938, 18.885], [7.427, 1.736, 22.462], [7.098, 3.452, 19.337], [2.282, 5.624, 20.717], [5.644, 5.824, 20.885], [5.954, 3.777, 16.709], [4.057, 3.796, 16.002], [0.172, 1.582, 14.781], [3.916, 6.988, 22.447], [9.104, 9.661, 18.295], [0.43, 8.236, 24.032], [5.68, 9.381, 24.459], [2.178, 0.331, 22.945], [7.428, 9.708, 22.641], [8.124, 8.62, 16.829], [9.998, 0.017, 16.608], [3.926, 9.713, 22.648], [2.347, 9.646, 19.445], [0.428, 2.988, 24.052], [3.855, 1.921, 20.258], [9.179, 6.938, 24.4], [0.406, 1.589, 20.398], [9.178, 5.569, 22.932], [2.178, 5.576, 22.936], [3.914, 7.052, 20.306], [5.668, 1.026, 20.671], [5.681, 4.135, 24.47], [9.177, 4.054, 16.987], [0.56, 0.239, 18.925], [5.676, 6.941, 24.398], [0.43, 1.74, 22.465], [7.428, 2.986, 24.048], [4.226, 8.946, 19.873], [9.168, 0.445, 20.834], [9.177, 9.379, 24.457], [0.417, 5.283, 18.746], [9.008, 4.358, 18.881], [9.18, 0.325, 22.941], [2.258, 0.604, 20.902], [7.426, 6.982, 22.444], [2.411, 4.54, 18.683], [8.201, 5.952, 14.747], [5.66, 9.389, 17.881], [4.007, 5.159, 17.483], [9.159, 5.934, 20.709], [3.613, 0.782, 18.662], [4.288, 3.738, 19.512], [10.257, 9.331, 14.288], [2.854, 10.134, 14.763], [8.246, 0.545, 14.606], [0.433, 2.76, 13.359], [7.767, 3.063, 15.104], [4.354, 7.827, 16.502], [8.836, 6.013, 10.415], [0.256, 1.601, 12.004], [1.822, 1.056, 16.678], [7.235, 8.786, 14.348], [3.997, 1.851, 15.455], [5.932, 1.765, 11.096], [1.819, 8.119, 13.784], [9.82, 6.605, 16.51]]}, "run_times": ["melt and quench of 2 cells with the learned potential PET-MAD, 64 runs (164 atoms): 3,773 to 7,438 s each on 4 vCPUs (AMD EPYC).", "r²SCAN relaxation, 128 runs (164 atoms): 340 to 8,489 s each on 16 vCPUs (AMD EPYC, Intel Xeon).", "HSE06 single point, 4 runs (164 atoms): 819 to 1,460 s each on 16 vCPUs (AMD EPYC)."]}